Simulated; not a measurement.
{"title": "Si₂H₆(g) → SiH₃* + SiH₃*, at two atoms of one trimer (bare As and bare As) on InAs(111)B-2×2", "sort": "dissociative adsorption", "process": "epitaxy on InAs from the vapour, or its doping, pretreatment or contamination", "equation": "Si₂H₆(g) → SiH₃* + SiH₃*", "surface": "InAs(111)B-2×2: one As trimer and one rest atom in each 2×2 unit. It is clean. The site is two atoms of one trimer (As and As), which are bare. In the equation, * marks a group on the surface.", "molecules": ["disilane"], "series": [{"series": "dissociative adsorption, as the reaction changes (crystal: InAs; face: (111)B-2×2; cover of the other sites: none; at two atoms of one trimer (bare As and bare As))", "what_changes": "the reaction", "here": "Si₂H₆(g) → SiH₃* + SiH₃*"}, {"series": "dissociative adsorption, as the crystal changes (reaction: Si₂H₆(g) → SiH₃* + SiH₃*; face: (111)B-2×2; cover of the other sites: none; at two atoms of one trimer (bare As and bare As))", "what_changes": "the crystal", "here": "InAs"}, {"series": "dissociative adsorption, as the face changes (reaction: Si₂H₆(g) → SiH₃* + SiH₃*; crystal: InAs; cover of the other sites: none)", "what_changes": "the face", "here": "(111)B-2×2, at two atoms of one trimer (bare As and bare As)"}], "method": {"slab": "The slab has 6 atomic layers, and was built at the bulk's r²SCAN+rVV10 lattice constants. Its lowest two layers are held, as is the underside's ending of H on three dangling bonds in four and AsH₃ on the fourth. The top's reconstruction and cover were chosen, and weren't tested against others. For this record DFT relaxed all but the 45 held atoms of the slab's 102 (In₃₆As₄₈H₁₈), in a periodic cell of 14.90 by 14.90 Å at 60° (1.92 nm²) that is 30 Å high.", "dft": "Plane-wave PAW DFT in our DFT code, with a cutoff of 510 eV (around which the plane waves fade out), a 2×2 mesh of k-points shifted from Γ by 0.5 and 0.5 of a step, Gaussian smearing of 0.02 eV and a dipole correction. Each gas is one molecule in a box, at the same cutoff. Structures were converged on r²SCAN+rVV10's own forces, to 0.03 eV/Å unless a doubt says otherwise, by our optimiser, in which a learned potential only chooses the next point. Each energy is then a single point with a search for lower electronic states, magnetic ones included. The values in HSE06-D3(BJ), rev-vdW-DF2 and RPBE are such single points on r²SCAN+rVV10's structures, and not those methods' own minima or saddles. RPBE has no dispersion term, so can put a state that dispersion binds, as it does a large adsorbed molecule, far too high. The values on a finer k-mesh are single points on the same structures.", "search": "Paths were searched with the potential PET-MAD (PET-MAD-S 1.6, learned from r²SCAN without spin), with D3(BJ) added. From 2 choices of reacting atoms it relaxed 112 poses with the bonds half made, tried to climb from 18 of them to saddles, and drove the bonds from 10 other starts, and found 25 paths, repeats included. 5 of the lowest paths were then tried in DFT. The record gives one that runs downhill from the gas if there is one, and otherwise the lowest, preferring those without side reactions. Each saddle has a negative curvature in DFT, and was followed down on both sides. A lower path, or another reaction altogether, may exist. Any barrier between the gas and the path's start wasn't searched for in DFT.", "zero_point_terms": "They are harmonic, from the vibrations of 13 atoms at and around the reacting bonds, with all the others held. Each is for r²SCAN+rVV10's own states, and needn't suit a method whose value is between others.", "warnings": "The optimiser's points go through the program's interface for dynamics, which can warn of a trajectory's energy whenever the search jumps to an unrelated structure. A real change of electronic state at a given structure shows against its single point, and is then listed as a doubt."}, "known_errors": ["This sort of step missed our check against measurements. Against 3 measured activation energies of hydrides' and HCl's sticking on Si(001) and Ge(001), with zero-point terms added and the lowest of our mechanisms for each, r²SCAN+rVV10 was off by 0.33 eV on average (98% of their mean size), and too low in each. On the same structures the error was 0.26 eV (77%) in HSE06-D3(BJ), 0.21 eV (62%) in rev-vdW-DF2, 0.19 eV (57%) in RPBE. An apparent activation energy of sticking is only a rough measure of the saddle's energy from the gas.", "In 94 random steps of this kind, a second search with two to four times the tries found a path more than 0.1 eV lower, or one with no barrier, in 6, where barriers averaged 1.0 eV. Six slower ones hadn't ended, and neither search can find a mechanism that wasn't among its routes.", "On our structures, mostly of non-metals, VASP's single points repeated 133 of r²SCAN+rVV10's barriers to 0.008 eV on average (1% of their mean size), and 159 reaction energies to 0.012 eV (1%). A finer k-mesh moved such values by under 0.01 eV on average (under 1%), and by 0.17 eV at most.", "Energies are electronic ones, extrapolated to no smearing, with no zero-point, thermal or entropy terms and no spin–orbit coupling. They hold for this slab and coverage, and the slab's size wasn't varied for this case."], "reacting_bonds": {"site_and_mechanism": "SiH₃ goes to a surface As atom and SiH₃ to the other", "bonds_to_form": ["Si103–As98", "Si104–As97"], "bonds_to_break": ["Si103–Si104"], "bonds_free_to_break_or_stay": ["As97–As98"]}, "outcome": "One saddle was found on the path.", "values": [{"quantity": "barrier", "definition": "The energy of the saddle less that of the adsorbed complex. The path itself starts 0.06 eV above the latter, and no barrier between those two was calculated.", "eV": {"r²SCAN+rVV10": 1.89, "HSE06-D3(BJ)": 1.98, "rev-vdW-DF2": 1.77, "RPBE": 1.52, "r²SCAN+rVV10 on a finer k-mesh": 1.89}, "agreement": "The slab's 3 methods with dispersion span 0.21 eV, or 11% of r²SCAN+rVV10's value.", "zero_point_term_to_add_eV": {"r²SCAN+rVV10": -0.03}}, {"quantity": "saddle's energy from the gas", "definition": "The energy of the saddle less that of the reactants apart. It's negative where the saddle lies below the gas's level.", "eV": {"r²SCAN+rVV10": 1.49, "HSE06-D3(BJ)": 1.33, "rev-vdW-DF2": 1.41, "RPBE": 1.89, "r²SCAN+rVV10 on a finer k-mesh": 1.48}, "agreement": "The slab's 3 methods with dispersion agree on the sign, and span 0.16 eV, or 11% of r²SCAN+rVV10's value. RPBE, without dispersion, has the same sign as r²SCAN+rVV10.", "zero_point_term_to_add_eV": {"r²SCAN+rVV10": 0.0}}, {"quantity": "reverse barrier", "definition": "The energy of the saddle less that of the path's end.", "eV": {"r²SCAN+rVV10": 2.04, "HSE06-D3(BJ)": 2.21, "rev-vdW-DF2": 1.85, "RPBE": 1.54, "r²SCAN+rVV10 on a finer k-mesh": 2.04}, "agreement": "The slab's 3 methods with dispersion span 0.36 eV, or 18% of r²SCAN+rVV10's value.", "zero_point_term_to_add_eV": {"r²SCAN+rVV10": -0.04}}, {"quantity": "largest rise", "definition": "Each method's own largest rise from one state to a later one, between the reactants and the products, among the states that it calculated. In r²SCAN+rVV10 it's from the adsorbed complex to the saddle.", "eV": {"r²SCAN+rVV10": 1.89, "HSE06-D3(BJ)": 1.98, "rev-vdW-DF2": 1.77, "RPBE": 1.89, "r²SCAN+rVV10 on a finer k-mesh": 1.89}, "agreement": "The slab's 3 methods with dispersion span 0.21 eV, or 11% of r²SCAN+rVV10's value.", "zero_point_term_to_add_eV": {"r²SCAN+rVV10": -0.03}}, {"quantity": "adsorption energy", "definition": "The energy of the adsorbed complex less that of the reactants apart. It's negative where the gas binds, before it reacts. Only places near the reacting sites were searched.", "eV": {"r²SCAN+rVV10": -0.4, "HSE06-D3(BJ)": -0.64, "rev-vdW-DF2": -0.36, "RPBE": 0.37, "r²SCAN+rVV10 on a finer k-mesh": -0.4}, "agreement": "The slab's 3 methods with dispersion agree on the sign, and span 0.28 eV, or 70% of r²SCAN+rVV10's value. RPBE, without dispersion, has the opposite sign to r²SCAN+rVV10.", "zero_point_term_to_add_eV": {"r²SCAN+rVV10": 0.03}}, {"quantity": "reaction energy", "definition": "The energy of the path's end less that of the reactants apart. It's negative where the step releases energy. The product is the minimum in which this path ends, and may not be the lowest.", "eV": {"r²SCAN+rVV10": -0.56, "HSE06-D3(BJ)": -0.88, "rev-vdW-DF2": -0.44, "RPBE": 0.34, "r²SCAN+rVV10 on a finer k-mesh": -0.56}, "agreement": "The slab's 3 methods with dispersion agree on the sign, and span 0.44 eV, or 79% of r²SCAN+rVV10's value. RPBE, without dispersion, has the opposite sign to r²SCAN+rVV10.", "zero_point_term_to_add_eV": {"r²SCAN+rVV10": 0.04}}], "rate_constants": {"about": "log₁₀ of rates in s⁻¹ over one saddle at one site, by harmonic transition-state theory. Each takes its method's energies, and r²SCAN+rVV10's quantum vibrations of the atoms that the zero-point terms cover, with those under 50 cm⁻¹ raised to that. The spread is that of the methods with dispersion. It isn't the whole error, since tunnelling, other paths, anharmonic motion and the other atoms' entropy are left out. None is given where a barrier is too low for the theory, or from a molecule that the method binds by under 3kT. They haven't been checked against measurements, and aren't rates of growth or etching.", "tables": [{"of": "From the gas over the saddle. It's for a free site and an ideal gas at 1 Torr, and holds while adsorbed molecules mostly desorb again. None is given where they would mostly fill the site.", "rates": [{"celsius": 400, "log10_per_second": {"r²SCAN+rVV10": -9.2, "HSE06-D3(BJ)": -8.0, "rev-vdW-DF2": -8.6, "RPBE": -12.2}, "spread_in_decades": 1.2}, {"celsius": 550, "log10_per_second": {"r²SCAN+rVV10": -7.0, "HSE06-D3(BJ)": -6.1, "rev-vdW-DF2": -6.5, "RPBE": -9.5}, "spread_in_decades": 0.9}, {"celsius": 700, "log10_per_second": {"r²SCAN+rVV10": -5.5, "HSE06-D3(BJ)": -4.7, "rev-vdW-DF2": -5.1, "RPBE": -7.5}, "spread_in_decades": 0.8}]}, {"of": "From the adsorbed complex over the saddle. The molecule can desorb instead, so this doesn't rank gases by how readily they react.", "rates": [{"celsius": 400, "log10_per_second": {"r²SCAN+rVV10": -1.7, "HSE06-D3(BJ)": -2.4, "rev-vdW-DF2": -0.8, "RPBE": null}, "spread_in_decades": 1.6}, {"celsius": 550, "log10_per_second": {"r²SCAN+rVV10": 0.9, "HSE06-D3(BJ)": 0.3, "rev-vdW-DF2": 1.6, "RPBE": null}, "spread_in_decades": 1.3}, {"celsius": 700, "log10_per_second": {"r²SCAN+rVV10": 2.6, "HSE06-D3(BJ)": 2.2, "rev-vdW-DF2": 3.3, "RPBE": null}, "spread_in_decades": 1.1}]}, {"of": "Backwards from the path's end over the saddle.", "rates": [{"celsius": 400, "log10_per_second": {"r²SCAN+rVV10": -2.0, "HSE06-D3(BJ)": -3.3, "rev-vdW-DF2": -0.6, "RPBE": 1.7}, "spread_in_decades": 2.7}, {"celsius": 550, "log10_per_second": {"r²SCAN+rVV10": 0.7, "HSE06-D3(BJ)": -0.3, "rev-vdW-DF2": 1.9, "RPBE": 3.8}, "spread_in_decades": 2.2}, {"celsius": 700, "log10_per_second": {"r²SCAN+rVV10": 2.7, "HSE06-D3(BJ)": 1.8, "rev-vdW-DF2": 3.7, "RPBE": 5.2}, "spread_in_decades": 1.9}]}]}, "states": {"about": "All of these are r²SCAN+rVV10's, unless a key names another method. An atom's number is its place in the cell, and a bonded neighbour is any atom within about 1.3 times the sum of the covalent radii, which at a saddle can be a mere contact. Energies count from the surface before the step, with any arriving gas far away. An imaginary wavenumber is from DFT's curvature along a direction that the optimiser's model gave, so its size is a lower limit. Stiff vibrations are the harmonic ones above 1300 cm⁻¹, of the atoms around the reacting bonds alone. Bader's charges are left out where their basins were doubtful, and on a slab with covalent bonds between like atoms, where their signs can mislead. Löwdin's are on another scale, and are too positive by the electrons that their orbitals miss, as their mean shows. A slab's gap and edges are those of the whole thin slab at its k-points, surface states and underside included, so they aren't the material's own. Those points omit Γ, so they can overstate even the slab's gap, and serve only to compare states. Where a molecule has no bound empty level, its LUMO is a state of its box. The dipole is the whole cell's, and is positive where its positive end is on top.", "in_order": [{"state": "the surface before the step", "is": "a minimum", "lengths_Å": {"As97–As98": 2.49}, "bonded_neighbours_Å": {"As97": "As4 2.45, As98 2.49, As99 2.50", "As98": "As6 2.45, As99 2.49, As97 2.49"}, "loewdin_charges_e": {"As97": 0.08, "As98": 0.08, "mean of all atoms": 0.03}, "gap_eV": {"r²SCAN+rVV10": 1.37, "HSE06-D3(BJ)": 1.68}, "band_edges_from_the_vacuum_eV": {"r²SCAN+rVV10": {"highest_filled": -5.44, "lowest_empty": -4.07}, "HSE06-D3(BJ)": {"highest_filled": -5.61, "lowest_empty": -3.93}}, "dipole_e_Å": -1.62}, {"state": "the arriving gas", "is": "a molecule of Si₂H₆", "lengths_Å": {"Si103–Si104": 2.34}, "stiff_vibrations_per_cm": [2209, 2214, 2215, 2216, 2224, 2225], "bonded_neighbours_Å": {"Si103": "H108 1.48, H109 1.48, H110 1.48, Si104 2.34", "Si104": "H107 1.48, H106 1.48, H105 1.48, Si103 2.34"}, "loewdin_charges_e": {"Si103": 0.4, "Si104": 0.4, "mean of all atoms": 0.05}, "homo_lumo_gap_eV": {"r²SCAN+rVV10": 7.19, "HSE06-D3(BJ)": 7.45}}, {"state": "the adsorbed complex", "is": "a minimum off the path, the lowest that was found with the gas whole, which may lie at another site", "energy_eV": -0.4, "lengths_Å": {"Si103–Si104": 2.34, "Si103–As100": 3.57, "Si104–As98": 3.69}, "stiff_vibrations_per_cm": [2185, 2188, 2195, 2206, 2211, 2219], "bonded_neighbours_Å": {"As98": "As6 2.45, As99 2.49, As97 2.49", "As100": "As8 2.45, As101 2.49, As102 2.49", "Si103": "H108 1.48, H109 1.49, H110 1.49, Si104 2.34", "Si104": "H106 1.49, H105 1.49, H107 1.49, Si103 2.34"}, "loewdin_charges_e": {"As98": 0.08, "As100": 0.08, "Si103": 0.37, "Si104": 0.36, "mean of all atoms": 0.03}, "gap_eV": {"r²SCAN+rVV10": 1.37, "HSE06-D3(BJ)": 1.68}, "dipole_e_Å": -1.58}, {"state": "the path's start", "is": "a minimum", "energy_eV": -0.34, "lengths_Å": {"Si103–As98": 5.7, "Si104–As97": 4.13, "Si103–Si104": 2.34, "As97–As98": 2.49}}, {"state": "the saddle", "is": "a saddle", "energy_eV": 1.49, "lengths_Å": {"Si103–As98": 2.83, "Si104–As97": 2.4, "Si103–Si104": 2.91, "As97–As98": 2.53}, "angles_deg": {"Si104–Si103–As98": 92, "As97–As98–Si103": 77, "Si103–Si104–As97": 77, "As98–As97–Si104": 114}, "imaginary_wavenumber_per_cm": 133, "stiff_vibrations_per_cm": [2117, 2134, 2149, 2192, 2210, 2247], "bonded_neighbours_Å": {"As97": "Si104 2.40, As4 2.51, As99 2.52, As98 2.53", "As98": "As99 2.49, As6 2.53, As97 2.53, Si103 2.83", "Si103": "H109 1.49, H110 1.49, H108 1.50, As98 2.83, Si104 2.91", "Si104": "H107 1.48, H106 1.48, H105 1.50, As97 2.40, Si103 2.91"}, "loewdin_charges_e": {"As97": 0.15, "As98": 0.15, "Si103": 0.28, "Si104": 0.48, "mean of all atoms": 0.03}, "gap_eV": {"r²SCAN+rVV10": 1.17, "HSE06-D3(BJ)": 1.43}, "dipole_e_Å": -1.59}, {"state": "the path's end", "is": "a minimum", "energy_eV": -0.56, "lengths_Å": {"Si103–As98": 2.37, "Si104–As97": 2.37, "Si103–Si104": 5.44, "As97–As98": 3.68}, "stiff_vibrations_per_cm": [2188, 2197, 2208, 2209, 2224, 2229], "bonded_neighbours_Å": {"As97": "Si104 2.37, As4 2.44, As99 2.49", "As98": "Si103 2.37, As6 2.46, As99 2.49", "Si103": "H109 1.48, H108 1.49, H110 1.49, As98 2.37", "Si104": "H107 1.48, H105 1.48, H106 1.49, As97 2.37"}, "loewdin_charges_e": {"As97": -0.03, "As98": 0.01, "Si103": 0.47, "Si104": 0.49, "mean of all atoms": 0.03}, "gap_eV": {"r²SCAN+rVV10": 1.37, "HSE06-D3(BJ)": 1.68}, "dipole_e_Å": -1.5}]}, "structures": {"about": "Positions in Å of the reacting groups and the atoms that hold them, with the vacuum along +z. The slab is periodic in its plane, so two bonded atoms may be printed a cell apart. The minima and saddles are r²SCAN+rVV10's.", "the path's start": "As4 8.75 2.27 16.92; As6 12.30 4.30 16.88; As97 9.25 3.09 19.18; As98 11.41 4.33 19.15; As99 9.26 5.58 19.15; Si103 6.30 5.01 21.57; Si104 5.56 2.86 21.04; H105 6.26 2.28 19.86; H106 5.80 1.96 22.20; H107 4.10 2.89 20.76; H108 5.44 5.53 22.67; H109 7.71 4.98 22.05; H110 6.20 5.94 20.42", "the saddle": "As4 8.72 2.21 16.88; As6 12.31 4.32 16.96; As97 9.57 3.11 19.07; As98 11.48 4.74 19.31; As99 9.15 5.59 19.19; Si103 10.58 4.39 21.97; Si104 8.39 2.66 21.12; H105 7.52 1.66 20.43; H106 9.13 1.92 22.17; H107 7.50 3.73 21.63; H108 9.57 4.40 23.08; H109 11.66 3.46 22.36; H110 11.13 5.78 21.94", "the path's end": "As4 8.65 2.19 16.87; As6 12.40 4.38 16.91; As97 9.13 2.83 19.18; As98 11.81 5.34 19.10; As99 9.33 5.31 19.28; Si103 12.39 3.47 20.43; Si104 7.02 2.64 20.24; H105 6.13 1.75 19.45; H106 7.29 2.00 21.55; H107 6.38 3.96 20.47; H108 11.62 3.48 21.70; H109 12.27 2.15 19.75; H110 13.83 3.71 20.73"}, "run_times": ["relaxations with the learned potential PET-MAD and D3(BJ) (102 atoms): 26 s on 8 vCPUs (AMD EPYC).", "search for the step's paths with the learned potential PET-MAD and D3(BJ) (110 atoms): 1,975 s on 16 vCPUs (Intel Xeon).", "r²SCAN+rVV10 relaxation in our DFT code, with the learned potential PET-MAD choosing the steps, 4 runs (102 to 110 atoms): 94 to 2,070 s each on 16 vCPUs (AMD EPYC, Intel Xeon).", "r²SCAN+rVV10 single point in our DFT code, with a search for lower electronic states, 7 runs (102 to 110 atoms): 210 to 634 s each on 16 vCPUs (AMD EPYC, AMD EPYC 9755, Intel Xeon 6975P-C).", "r²SCAN+rVV10 relaxation of a molecule in our DFT code, with the learned potential PET-MAD choosing the steps (8 atoms): 16 s on 8 vCPUs (AMD EPYC).", "r²SCAN+rVV10 single point of a molecule in our DFT code, with a search for lower electronic states, 2 runs (8 atoms): 19 to 25 s each on 8 vCPUs (AMD EPYC).", "r²SCAN+rVV10 search for saddles and their ends in our DFT code, with the learned potential PET-MAD choosing the steps (110 atoms): 3,737 s on 16 vCPUs (AMD EPYC).", "rev-vdW-DF2 single point of a molecule in our DFT code, with a search for lower electronic states (8 atoms): 11 s on 8 vCPUs (AMD EPYC).", "RPBE single point of a molecule in our DFT code, with a search for lower electronic states (8 atoms): 6 s on 8 vCPUs (AMD EPYC).", "HSE06-D3(BJ) single point of a molecule in our DFT code, with a search for lower electronic states (8 atoms): 13 s on 8 vCPUs (AMD EPYC).", "rev-vdW-DF2 single point in our DFT code, with a search for lower electronic states (102 atoms): 129 s on 16 vCPUs (AMD EPYC).", "RPBE single point in our DFT code, with a search for lower electronic states (102 atoms): 130 s on 16 vCPUs (AMD EPYC).", "HSE06-D3(BJ) single point in our DFT code, with a search for lower electronic states (102 atoms): 40 s on one H200.", "r²SCAN+rVV10 single point in our DFT code, with a search for lower electronic states (102 atoms): 446 s on 60 vCPUs (AMD EPYC).", "rev-vdW-DF2 single points on 3 structures in our DFT code, with a search for lower electronic states (110 atoms): 1,035 s on 16 vCPUs (AMD EPYC 9755).", "RPBE single points on 3 structures in our DFT code, with a search for lower electronic states (110 atoms): 1,095 s on 16 vCPUs (Intel Xeon).", "HSE06-D3(BJ) single points on 3 structures in our DFT code, with a search for lower electronic states (110 atoms): 127 s on one H100.", "r²SCAN+rVV10 single points on 3 structures in our DFT code, with a search for lower electronic states (110 atoms): 1,031 s on 60 vCPUs (AMD EPYC).", "r²SCAN+rVV10 force constants by finite differences in our DFT code, 4 runs (102 to 110 atoms): 700 to 4,766 s each on 16 vCPUs (AMD EPYC, Intel Xeon 6975P-C).", "r²SCAN+rVV10 force constants by finite differences in our DFT code (8 atoms): 80 s on 8 vCPUs (AMD EPYC)."]}